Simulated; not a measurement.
{"formula": "GdRh", "space_group": "Pm-3m", "property": "sound speeds, the Debye temperature, and rough estimates of the thermal conductivity", "method": {"name": "Christoffel's equation for sound, starting from the crystal as relaxed in rVV10", "program": "VASP 6.6.1", "run_in": "rVV10", "by_quantity": ["Debye temperature, longitudinal speed of sound, transverse speed of sound: rVV10, from the elastic constants"], "in_general": "The elastic constants, from strained cells in the ground state's own method, give the speeds and the Debye temperature. Cahill's model gives the conductivity of a glass, and Slack's formula a rough one for the crystal, with no scattering calculated and the anharmonicity guessed from Poisson's ratio. In our test on 51 measured crystals, with r²SCAN's elastic constants, Slack's was typically off by a factor of 2.6, either way. The ground state's own program gives the stresses. Our own scripts fit the elastic constants to them, and apply the published formulas."}, "structure": {"cell": {"a": 3.483}, "sites": [["Gd", "1a", 0, 0, 0], ["Rh", "1b", 0.5, 0.5, 0.5]], "relaxed_in": "rVV10", "starting_structure": "a measured one from the Crystallography Open Database"}, "values": {"longitudinal_sound_speed_of_a_polycrystal_in_km/s": 3.77, "shear_sound_speed_of_a_polycrystal_in_km/s": 1.73, "Debye_mean_of_the_sound_speeds_in_km/s": 1.95, "highest_sound_speed_in_any_direction_in_km/s": 3.78, "lowest_sound_speed_in_any_direction_in_km/s": 1.72, "acoustic_impedance_of_a_polycrystal_in_MRayl": 38.6, "Debye_temperature_from_the_elastic_constants_in_K": 210, "least_lattice_thermal_conductivity_at_300_K_by_Cahill's_model_in_W/(m_K)": 0.5, "lattice_thermal_conductivity_at_300_K_by_Slack's_formula_in_W/(m_K)": null}, "notes_on_the_results": {"notes": ["Sound, from the elastic constants by VASP's rVV10: in a polycrystal 3.77 km/s lengthwise and 1.73 in shear, from a bulk modulus of 105 GPa, a shear modulus of 30.5 GPa and a density of 10.22 g/cm³. Its acoustic impedance is 38.6 MRayl.", "The three waves' speeds in km/s are 3.76, 1.73 and 1.73 along a. Over all directions they range from 1.72 to 3.78.", "Debye temperature: 210 K, from a mean speed of 1.95 km/s, which is over the single crystal's directions and weights the slowest waves most.", "Cahill's model gives 0.50 W/(m K) at 300 K for the conductivity that its lattice would have as a glass, which is roughly the least that it could have.", "In rVV10 it is a metal, whose electrons carry and scatter heat, so Slack's estimate is left out."]}, "run_times": {"this_calculation": ["The learned potential PET-OMat, finite-difference Hessian to precondition DFT's relaxation, 3 runs (2 atoms): 1 s each on 4 vCPUs (AMD EPYC), summing to 3 s.", "VASP, rVV10 relaxation in a fixed cell for the elastic constants, 3 runs (2 atoms, 23×23×23 k-mesh, spin-polarised, 1 step): 2.1 to 18 min each on 16 vCPUs, summing to 36 min.", "Together these used 9.5 vCPU-hours."]}}